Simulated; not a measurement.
{"formula": "CsCoRuCl6", "space_group": "C2", "property": "effective masses", "method": {"name": "r²SCAN+U+rVV10 without spin–orbit coupling or phonons, as the bare bands' conductivity masses, averaged over each edge's carriers at 300 K", "program": "The DFT code and BoltzTraP2 26.3.1"}, "notes": ["A carrier's mass is the harmonic mean over directions.", "The distance to the next band is the least at one k-point, among the states within 0.1 eV of the edge.", "The moments are held in their order, which a real crystal may have lost at 300 K. Another order, even of nearly the same energy, can halve or double a heavy mass.", "Values are capped at 50 mₑ. A heavier mass is only rough, and the interpolation's noise can make it far too light.", "These masses can depend strongly on the U, and with the same U two codes differed by a quarter in one of our tests. Real carriers in such a crystal may hop as small polarons, which are left out.", "The remaining notes are on the crystal's structure and ground state.", "The crystal's structure is within 0.1 Å of space group P312.", "r²SCAN+U+rVV10 can choose the wrong magnetic order, or give one to a crystal that really has none.", "With a U, an order of the d orbitals can distort a crystal far more than it really does."], "caution": "Some of these results are doubtful; see the notes after them.", "structure": {"cell": {"a": 6.208, "b": 10.734, "c": 7.843, "beta": 90.43}, "sites": [["Cs", "2a", 0, 0, 0], ["Co", "2b", 0, 0.6695, 0.5], ["Ru", "2b", 0, 0.3339, 0.5], ["Cl", "4c", 0.1301, 0.4979, 0.6767], ["Cl", "4c", 0.1732, 0.1872, 0.6748], ["Cl", "4c", 0.1865, 0.8233, 0.6732]], "relaxed_in": "r²SCAN+U+rVV10 (U = 2.3 eV on Co)", "starting_structure": "a calculated one from the Alexandria database"}, "values": {"electron_mass_mₑ": 28, "electron_masses_by_direction_mₑ": {"normal to the bc plane": 11, "along b": "over 50", "along c": "over 50"}, "electron_density_of_states_mass_mₑ": 11, "effective_density_of_conduction_states_at_300_K_per_cm3": 9.2e+20, "distance_to_the_next_conduction_band_of_its_spin_eV": 1.28, "hole_mass_mₑ": 12, "hole_masses_by_direction_mₑ": {"at 5° from a": 4.9, "at 5° from the normal to the ab plane": 33, "along b": "over 50"}, "hole_density_of_states_mass_mₑ": 8.7, "effective_density_of_valence_states_at_300_K_per_cm3": 6.5e+20, "distance_to_the_next_valence_band_of_its_spin_eV": 0.0}, "ground_state": {"method": "r²SCAN+U+rVV10", "program": "dft", "energy_above_hull_meV_per_atom": 57, "magnetic_order": "antiferromagnetic", "kind_of_order_is_decided_in_this_method": false}, "notes_on_the_results": {"notes": ["Electrons: 11.0 mₑ normal to the bc plane, 96 along b and 180 along c, with a harmonic mean of 28.1. Their density-of-states mass, with all bands and valleys, is 11.0 mₑ. At the edge's own wavevector, the next band of its spin lies 1.38 eV higher. Among the states within 0.1 eV of the edge, that vertical distance falls to about 1.28 eV.", "Holes: 4.94 mₑ at 5° from a, 32.7 at 5° from the normal to the ab plane and 53 along b, with a harmonic mean of 11.9. Their density-of-states mass, with all bands and valleys, is 8.73 mₑ. At the edge's own wavevector, the next band of its spin lies 0.19 eV lower. Among the states within 0.1 eV of the edge, that vertical distance falls to zero.", "The gap of these bands, 0.64 eV, is well under HSE06's, 2.11, but HSE06 can overstate the gaps of such compounds, so either may be the nearer.", "The magnetic cell is twice as large as the crystal's primitive cell. That folds the bands, so the next band can be the same one, brought from another wavevector.", "The remaining notes are on the crystal's structure and ground state.", "The crystal's relaxation began in space group P312 with 9 atoms in the primitive cell, and didn't keep that symmetry.", "The magnetic order is undecided, since the lowest states are too close to rank with confidence.", "The gap depends on the order: in r²SCAN+U+rVV10 and on the same k-points, another state, with a net moment of 2.0 μB per formula unit, has a gap that is 0.12 eV narrower.", "The crystal has moments on Ru, which has no U, and in our tests on such compounds the gap in r²SCAN+U+rVV10 was typically a third of HSE06's.", "The ground state leaves out spin–orbit coupling, which is strong on Ru, and can change or remove the moments, and with them the order and any gap."], "on_the_method": {"known_error": "We have no test on magnets or on bands as narrow as its electrons' and holes', whose masses depend strongly on the functional and the U, and whose real carriers often hop as small polarons."}}, "run_times": {"this_property": ["r²SCAN+U+rVV10 single point with band energies, 4 runs (18 atoms, 72 k-points, spin-polarised): from 21 s (bands at 33 k-points) to 5.8 min (bands at 320 k-points) on 16 vCPUs, summing to 13 min.", "BoltzTraP2, band interpolation and Boltzmann transport (18 atoms, 10 bands, 177 irreducible k-points): 5 s on 4 vCPUs (Intel Xeon).", "Together these used 3.6 vCPU-hours."]}}